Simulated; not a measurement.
{"formula": "Au2InSn", "space_group": "Pm", "property": "Mössbauer parameters", "of": {"nucleus": "197Au"}, "method": {"name": "r²SCAN", "program": "dft", "known_error": "Those of linear gold(I) were 11 to 38% too small, and those of square-planar gold(III) up to 1.9 mm/s off, most of all where the measured one is near zero."}, "notes": ["Spin–orbit coupling is left out, which can move the gradients at and beside Au, In and Sn. In our tests it moved some heavy elements' by next to nothing, and Bi's in Bi₂Se₃ by over half.", "The line was fitted to shifts from −1.47 to +2.45 mm/s, so one outside that range may be further off."], "caution": "The crystal's structure or ground state is in some doubt; see the notes after the results.", "values": {"sites": {"Au1": {"isomer_shift_mm_per_s": null, "quadrupole_splitting_mm_per_s": -0.74, "Vzz_1e21_V_per_m2": -6.82, "asymmetry": 0.33, "Vzz_axis": "towards a neighbouring In"}, "Au2": {"isomer_shift_mm_per_s": null, "quadrupole_splitting_mm_per_s": -0.85, "Vzz_1e21_V_per_m2": -7.63, "asymmetry": 0.58, "Vzz_axis": "towards a neighbouring Sn"}}}, "structure": {"cell": {"a": 4.165, "b": 3.869, "c": 5.579, "beta": 104.6}, "sites": [["Au", "1a", 0, 0, 0], ["Au", "1b", 0.3319, 0.5, 0.3789], ["In", "1a", 0.8507, 0, 0.4803], ["Sn", "1b", 0.4848, 0.5, 0.8975]], "relaxed_in": "r²SCAN", "starting_structure": "a calculated one from the Alexandria database"}, "ground_state": {"method": "r²SCAN", "program": "dft", "energy_above_hull_meV_per_atom": 29, "magnetic_order": "none"}, "notes_on_the_results": {"notes": ["The parameters are for atoms at rest. Velocities are for the γ ray of 77.3 keV. The splitting has the sign of eQVzz, for the ground level's tabulated quadrupole moment Q of +547 mb (Stone, IAEA, INDC(NDS)-0833, 2021). A site's number counts its element's sites in the structure's order.", "At Au1 the isomer shift comes out as +3.78 mm/s.", "At Au2 the isomer shift comes out as +3.71 mm/s.", "By Löwdin's projections in the DFT code, Au1's d orbitals hold 9.63 electrons, and dxy + dx²−y² − (dxz + dyz)/2 − dz² is 0.00, with z along the axis of Vzz; Au2's d orbitals hold 9.64 electrons, and dxy + dx²−y² − (dxz + dyz)/2 − dz² is +0.02, with z along the axis of Vzz. These counts move charge from anions to cations, so they compare only between sites with like neighbours, and to about 0.03 electron. A positive imbalance makes Vzz more positive, but uneven p orbitals, which aren't counted, often outweigh it.", "The isomer shift is against a source in Pt, from the density at the nucleus by a straight line that is fitted to the measured shifts of 12 sites. It misses those by nearly a fifth of their range, so the shift isn't given as a value.", "The remaining notes are on the crystal's structure and ground state.", "The crystal's relaxation moved far from the starting structure.", "The crystal lies 29 meV per atom above another structure of this formula, one from Alexandria in space group P2_1/m."]}, "run_times": {"this_property": ["r²SCAN single point with electric field gradients (4 atoms, 11,400 k-points): 2.5 min on 16 vCPUs (Intel Xeon).", "r²SCAN single point with electric field gradients on a coarser k-mesh as a check (4 atoms, 4,500 k-points): 1.9 min on 4 vCPUs (Intel Xeon).", "r²SCAN single point (4 atoms, 2,304 k-points): 21 s on 16 vCPUs (Intel Xeon).", "Together these used 53 vCPU-minutes."]}}